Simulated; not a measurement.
{"formula": "Ag2HgSnTe4", "space_group": "I-42m", "property": "surface energy and work function", "of": {"face": "(1 0 1)", "termination": "half a plane of Hg, with Te at 0.72 Å beneath it as cut"}, "method": {"name": "r²SCAN+rVV10 on a slab", "program": "dft"}, "notes": ["The cut leaves half of one plane on each side, and a face that ends in a whole plane can have very different values.", "The cut breaks 4.3 Ag–Te (2.75 Å) and 4.3 Hg–Te (2.85 Å) bonds per nm², for the two new faces together.", "The slab is bare and stoichiometric. A learned potential (PET-OMat) chose its cut and starting positions, from which r²SCAN+rVV10 relaxed it.", "The values leave out spin–orbit coupling.", "The remaining notes are on the crystal's structure and ground state.", "r²SCAN+rVV10 puts Cu's and Ag's filled d levels too high, so such a compound's gap is typically 0.6 to 1.1 eV too narrow, and can close."], "caution": "Some of these results are doubtful; see the notes after them.", "structure": {"cell": {"a": 6.433, "c": 12.883}, "sites": [["Ag", "4d", 0, 0.5, 0.25], ["Hg", "2a", 0, 0, 0], ["Sn", "2b", 0, 0, 0.5], ["Te", "8i", 0.2457, 0.2457, 0.3706]], "relaxed_in": "r²SCAN+rVV10", "starting_structure": "a calculated one, made by putting other elements into a structure from the Materials Project or the Crystallography Open Database and relaxing it with the learned potential PET-OMat", "slab": {"atoms": 48, "thickness_A": 17.3, "surface_cell": {"a": 6.43, "b": 14.4, "gamma": 90.0}}}, "values": {"surface_energy_J_per_m2": null, "work_function_eV": null}, "ground_state": {"method": "r²SCAN+rVV10", "program": "dft", "energy_above_hull_meV_per_atom": 20, "magnetic_order": "none"}, "notes_on_the_results": {"notes": ["More than 3.5 Å below the face, neighbouring atoms move 0.5 Å against each other as the slab relaxes, so it may no longer be a piece of this crystal. So its figures are unreliable, and none is given as a value."], "on_the_method": {"known_error": "None applies, since it gives no value."}}, "run_times": {"this_property": ["The learned potential PET-OMat, first guess at the structure, which DFT may not use (8 atoms): 8 s on 4 vCPUs (Intel Xeon).", "The learned potential PET-OMat, screening and relaxations of candidate slabs, 3 runs (at most 112 atoms): from 47 s (1 face) to 4.9 min (13 faces) on 16 vCPUs (AMD EPYC), summing to 7.1 min.", "r²SCAN+rVV10 relaxation in a fixed cell (16 atoms, 36 k-points, cell with vacuum, 5 steps): 4 s on one H100 GPU.", "r²SCAN+rVV10 relaxation in a fixed cell (48 atoms, 18 k-points, cell with vacuum, 8 steps): 3.8 min on 16 vCPUs (AMD EPYC).", "r²SCAN+rVV10 single point, 3 runs: from 98 s (16 atoms, 81 k-points, cell with vacuum) to 10 min (16 atoms, 432 k-points) on 4 vCPUs (Intel Xeon), summing to 14 min.", "r²SCAN+rVV10 single point (48 atoms, 36 k-points, cell with vacuum): 7 s on one H100 GPU.", "r²SCAN+rVV10 single point with band energies (16 atoms, 81 k-points, bands at 16 k-points, cell with vacuum): 48 s on 16 vCPUs (Intel Xeon).", "r²SCAN+rVV10 relaxation in a fixed cell, 2 runs (24 atoms, 25 k-points, cell with vacuum): 86 s (8 steps) and 96 s (6 steps) on 16 vCPUs.", "r²SCAN+rVV10 single point, 2 runs: 2.2 min (8 atoms, 735 k-points) and 2.9 min (24 atoms, 49 k-points, cell with vacuum) on 4 vCPUs (Intel Xeon 6975P-C).", "r²SCAN+rVV10 single point (24 atoms, 49 k-points, cell with vacuum): 2.0 min on 16 vCPUs (Intel Xeon).", "Together these used 5.8 vCPU-hours and 12 s of an H100.", "These runs were for 4 cuts of its faces together."]}}